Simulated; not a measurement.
{"formula": "ZnC4N2H4I2", "space_group": "P2_1/m", "property": "band gap under pressure", "method": {"name": "r²SCAN+rVV10, from cells of slightly less and more volume with the shape and atoms relaxed, at 0 K", "program": "dft", "known_error": "In our tests of r²SCAN on nine mostly stiff crystals without moments, the gap's dE/d ln V was on average 1.0 eV from the measured one and its dE/dP 7 meV per GPa, though a soft crystal's error per GPa can be many times that."}, "notes": ["Its molecules, chains or layers are only weakly bound to one another, so the modulus, and any slope per GPa, is rough.", "The slopes leave out spin–orbit coupling, which can change them.", "The remaining notes are on the crystal's structure and ground state.", "The gap in r²SCAN+rVV10 is typically 20 to 30% too narrow, by our tests.", "With spin–orbit coupling a gap in r²SCAN+rVV10 is usually too narrow, so it needn't be nearer the real one than the gap without."], "caution": "Some of these results are doubtful; see the notes after them.", "values": {"gap_slope_with_pressure_meV_per_GPa": -69.5, "gap_slope_with_log_volume_eV": 0.81, "least_direct_gap_slope_with_log_volume_eV": 0.81, "hydrostatic_bulk_modulus_GPa": 11.6}, "structure": {"cell": {"a": 6.286, "b": 9.762, "c": 7.397, "beta": 110.07}, "sites": [["Zn", "2e", 0.1392, 0.25, 0.0526], ["C", "4f", 0.3063, 0.029, 0.8572], ["C", "4f", 0.4577, 0.566, 0.8325], ["N", "4f", 0.3498, 0.0947, 0.0244], ["H", "4f", 0.1493, 0.0528, 0.7424], ["H", "4f", 0.4248, 0.618, 0.696], ["I", "2e", 0.1324, 0.25, 0.3921], ["I", "2e", 0.7722, 0.25, 0.7707]], "relaxed_in": "r²SCAN+rVV10", "starting_structure": "a measured one from the Crystallography Open Database"}, "ground_state": {"method": "r²SCAN+rVV10", "program": "dft", "energy_above_hull_meV_per_atom": 201, "band_gap_eV": 1.95, "band_gap_with_spin_orbit_eV": 1.81, "magnetic_order": "none"}, "notes_on_the_results": {"notes": ["With 2% less and more volume (steps of 0.02 in ln V), and the shape and atoms relaxed, the pressure changes by +0.25 and −0.21 GPa, which is a bulk modulus of 11.6 GPa. Each 1% of volume changes a by 0.08%, b by 0.43% and c by 0.41%, and the angles too.", "The r²SCAN+rVV10 gap changes by −17 meV when squeezed and by +15 meV when stretched, so dE/d ln V is 0.81 eV and dE/dP is −69.5 meV per GPa.", "The gap stays direct, so the least direct gap has nearly the same slope.", "A slope of under 1 eV in the volume is within the method's error, so even its sign is unsure."]}, "run_times": {"this_property": ["r²SCAN+rVV10 relaxation in a fixed cell, 9 runs (26 atoms, 108 k-points): from 17 s (1 step) to 41 s (7 steps) on 16 vCPUs (AMD EPYC), summing to 4.2 min.", "r²SCAN+rVV10 single point with band energies, 3 runs (26 atoms, 24 k-points, bands at 38 k-points): 10 to 11 s each on 16 vCPUs (AMD EPYC), summing to 31 s.", "Together these used 76 vCPU-minutes."]}}